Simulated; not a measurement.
{"step": "cyclo[C(CHCH2)CHCHCHCH]* + O* → cyclo[C(CHCH)CHCHCHCH]* + OH*", "face": "Rh(211)", "about": "Part of a network of reactions for the thermal atomic layer deposition of Rh on itself. The slab was cut from the crystal at rev-vdW-DF2's lattice (a = 3.811 Å), and is 8.4 Å thick, with its lowest 50% of atoms held. It has (111) terraces three atoms wide, between (100) steps. In rev-vdW-DF2's tests of this slab with Cl, CO and an adatom, a finer k-mesh than the energies' moved an energy of adsorption by up to 0.02 eV (1.3%), a wider cell (where the site was the same) by 0.006 eV (0.4%), and more held layers by 0.03 eV (1.7%), where the percentages are of those energies' mean size. The clean slab has no moment in rev-vdW-DF2, but r²SCAN+rVV10 has a magnetic state that is 2 meV an atom lower, which isn't used.", "method": "Plane-wave PAW DFT in our DFT code. rev-vdW-DF2 made the structures and vibrations, from starts that learned potentials proposed, and r²SCAN+rVV10, optB88-vdW and RPBE are single points on those structures. optB88-vdW is close kin to rev-vdW-DF2, so their agreement shows little, and RPBE has no dispersion, so it binds large fragments too weakly. A star marks what is adsorbed. Each fragment is alone in its cell on a clean face, where a film that grows is crowded and rough. Energies are electronic, with no zero-point energy unless they say so. The slab is Rh72, with its lowest 36 atoms held, in a cell of 1.07 nm² by 25 Å, with a dipole correction. Its k-mesh is 2×2 shifted for structures and 3×3 for energies, which are extrapolated from a Gaussian smearing of 0.2 eV. Each energy had a search for lower electronic states. rev-vdW-DF2's also tested for a magnet, and the other methods have spin only where it found one. Wavenumbers are with the slab held still, so by the reduced mass the stretch of a bond to one of its atoms is too low, by up to about half where that atom is much the lighter. Reactants and products are each at their lowest found, and apart, from runs that aren't among those timed here. Atoms count as bonded within 1.22 times the sum of their covalent radii plus 0.1 Å, and hollows of different stacking aren't told apart.", "search": "The learned potential PET-MAD began 18 scans and 40 guesses with the bonds half made, and refined the lowest, which it also tried at 24 other places. Another learned potential climbed from 32 copies of the lowest tops. DFT tried 2 of the lowest paths, and a lower one may exist. Moves between sites and conformers are taken to be faster than the step. One calculator jumped between all these structures, which is the likely cause of any warning on its trajectory's energy.", "known_errors": ["Against 15 barriers of small molecules on Ru, Rh, Ir and NiAl, derived from measurements (three are those of functionals that match molecular beams, one of them RPBE), the mean absolute error was 0.41 eV (46% of the mean size) in rev-vdW-DF2, 0.50 (55%) in r²SCAN+rVV10, 0.35 (39%) in optB88-vdW and 0.16 (18%) in RPBE. On average rev-vdW-DF2 put the 7 from the gas 0.56 eV (77%) too low, the 5 splittings on the surface 0.29 eV (31%) too low and the 3 recombinations 0.28 eV (22%) too high. In rev-vdW-DF2, 29 differences between them of over 0.2 eV (0.87 on average) were 58% off, and 86% had the right sign. So rev-vdW-DF2 missed our pass mark (0.2 eV and 25%, with differences under 50% off and 85% right in sign). RPBE met it. Trends between faces are barely tested. No measured case had a halogen, a precursor or a large ligand, or was on Mo or a silicide.", "A random 162 steps were searched again on PET-MAD alone, about three times as hard and from another seed. In rev-vdW-DF2 its top was over 0.1 eV lower (about 14% of a typical barrier) in 24, and that much higher in 11. Only 10 of the lower ones were converged saddles that lead to the products, and those were at most 0.5 eV lower.", "As a test of the program alone, VASP made r²SCAN+rVV10 single points on the same structures for 1099 steps of smaller fragments without spin. Its barriers differed from our DFT code's by a mean 0.004 eV (0.6% of their mean size), and by at most 0.03."], "outcome": "The top is a saddle that was converged on DFT's forces, with a negative curvature along its mode. DFT relaxations from its two sides gave the structures before and after it. Those could stop at 0.05 eV/Å, so either may be a shelf and no true minimum.", "top_above_the_reactants_eV": {"rev-vdW-DF2": 1.13, "r²SCAN+rVV10": 1.11, "optB88-vdW": 1.26, "RPBE": 1.48, "range": "0.37 eV, 30% of their mean size (0.15 eV without RPBE)"}, "reaction_energy_eV": {"rev-vdW-DF2": 0.13, "r²SCAN+rVV10": 0.02, "optB88-vdW": 0.22, "RPBE": 0.4, "range": "0.38 eV, 197% of their mean size (0.20 eV without RPBE)", "signs": "too near zero to tell"}, "rates": {"about": "By transition-state theory, at kT/h over the highest in free energy of the top and the two sides, with no tunnelling, diffusion or count of equivalent paths. Where two fragments meet, a constant is per site, and is to be multiplied by both coverages. The adsorbate's atoms vibrate harmonically on a rigid slab, with imaginary modes and those under 50 cm⁻¹ raised to that, which understates the entropy of what is loosely bound.", "°C": [200, 300, 400], "forward": {"rev-vdW-DF2_zero_point_change_to_the_top_eV": -0.19, "rev-vdW-DF2_prefactor_over_the_top_at_300_°C_per_s": "1.8e+12", "log10_rate_constant_per_s": {"rev-vdW-DF2": [2.2, 4.0, 5.3], "r²SCAN+rVV10": [2.4, 4.2, 5.4], "optB88-vdW": [0.8, 2.8, 4.3], "RPBE": [-1.6, 0.9, 2.6], "range": [4.0, 3.3, 2.8], "range_without_RPBE": [1.6, 1.4, 1.1]}}, "backward": {"rev-vdW-DF2_zero_point_change_to_the_top_eV": -0.16, "rev-vdW-DF2_prefactor_over_the_top_at_300_°C_per_s": "3.3e+12", "log10_rate_constant_per_s": {"rev-vdW-DF2": [3.5, 5.1, 6.2], "r²SCAN+rVV10": [2.6, 4.4, 5.6], "optB88-vdW": [3.1, 4.7, 5.9], "RPBE": [2.6, 4.4, 5.6], "range": [0.9, 0.7, 0.6], "range_without_RPBE": [0.9, 0.7, 0.6]}}}, "in_rev-vdW-DF2": {"apart": {"cyclo[C(CHCH2)CHCHCHCH]*": "C to 1 Rh (×7)", "O*": "O to 2 Rh", "cyclo[C(CHCH)CHCHCHCH]*": "C to 2 Rh; C to 1 Rh (×6)", "OH*": "O to 2 Rh"}, "along_the_path": {"before": {"eV_against_the_top_on_the_structures_mesh": -0.65, "parting_C1–H3_Å": 1.1, "forming_H3–O15_Å": 2.19, "bonded": "C to 1 Rh (×7); O to 2 Rh"}, "top": {"eV_against_the_top_on_the_structures_mesh": 0.0, "parting_C1–H3_Å": 1.4, "forming_H3–O15_Å": 1.21, "bonded": "C to 2 Rh; H to 1 Rh; C to 1 Rh (×6); O to 2 Rh"}, "after": {"eV_against_the_top_on_the_structures_mesh": -0.83, "parting_C1–H3_Å": 2.91, "forming_H3–O15_Å": 0.98, "bonded": "C to 2 Rh; C to 1 Rh (×6); O to 2 Rh"}}, "at_the_top": {"bonds_to_the_slab_Å": {"C1–Rh(s)": [2.13, 2.23], "H2–Rh(s)": [1.98], "C4–Rh(s)": [2.16], "C6–Rh(s)": [2.36], "C7–Rh(s)": [2.09], "C9–Rh(s)": [2.27], "C11–Rh(s)": [2.19], "C13–Rh(s)": [2.18], "O15–Rh(s)": [1.98, 2.0]}, "own_bonds_Å": {"C1–H2": 1.15, "C1–H3": 1.4, "C1–C4": 1.46, "C4–C6": 1.43, "C6–C7": 1.47, "C7–C9": 1.43, "C9–C11": 1.46, "C6–C13": 1.48, "C11–C13": 1.44, "H3–O15": 1.21}, "bader_charge_e": -0.89, "bader_charges_e": {"C1": -0.36, "C4": -0.07, "C6": -0.06, "C7": -0.1, "C9": -0.08, "C11": -0.08, "C13": -0.09, "O15": -0.87}, "work_function_eV": {"clean": 5.15, "with_it": 4.56}, "d_band_centre_of_the_bonded_atoms_when_clean_eV": -1.71, "largest_move_of_a_slab_atom_Å": 0.17, "wavenumbers_cm-1": "1398i 94 128 162 246 275 319 332 352 388 442 482 509 572 588 625 657 707 746 755 765 783 823 850 869 963 970 1000 1030 1047 1122 1132 1215 1246 1282 1307 1325 1366 1406 2520 3009 3081 3093 3110 3126", "structure_Å": "C1 0.00 0.00 0.74; H2 1.07 -0.22 1.08; H3 -0.39 -1.27 1.17; C4 -0.68 1.19 1.26; H5 -1.76 1.10 1.45; C6 0.00 2.38 1.68; C7 1.44 2.49 1.94; H8 2.04 1.66 2.30; C9 1.73 3.88 2.14; H10 2.68 4.27 2.52; C11 0.48 4.63 2.17; H12 0.38 5.62 2.62; C13 -0.59 3.71 1.93; H14 -1.64 3.86 2.22; O15 -0.82 -2.38 1.35; Rh(s) -0.78 -0.36 -1.21; Rh(s) 1.66 0.52 -0.66; Rh(s) -0.48 2.23 -0.62; Rh(s) 2.03 3.12 0.03; Rh(s) -0.16 4.78 0.08; Rh(s) -2.33 -2.10 0.07; Rh(s) -0.13 -3.74 0.08"}}, "run_times": ["a search for a fragment's poses with the learned potential PET-MAD (86 atoms): 846 s on 16 vCPUs (Intel Xeon).", "a search for a step's saddles with the learned potential PET-MAD (87 atoms): 734 s on 16 vCPUs (Intel Xeon).", "rev-vdW-DF2 search for a saddle and its ends in our DFT code, with the learned potential PET-MAD choosing the steps (87 atoms): 1,285 s on 16 vCPUs (Intel Xeon).", "rev-vdW-DF2 relaxation of a slab in our DFT code (72 atoms): 34 s on 16 vCPUs (AMD EPYC).", "rev-vdW-DF2 single point on a slab in our DFT code, with a search for lower electronic states, 3 runs (72 to 87 atoms): 25 to 1,063 s each on 16 vCPUs (AMD EPYC, Intel Xeon).", "r²SCAN+rVV10 single point on a slab in our DFT code, with a search for lower electronic states, 2 runs (72 to 87 atoms): 122 to 382 s each on 16 vCPUs (AMD EPYC, Intel Xeon).", "optB88-vdW single point on a slab in our DFT code, with a search for lower electronic states, 2 runs (72 to 87 atoms): 38 to 57 s each on 16 vCPUs (AMD EPYC).", "RPBE single point on a slab in our DFT code, with a search for lower electronic states, 2 runs (72 to 87 atoms): 29 to 74 s each on 16 vCPUs (AMD EPYC, Intel Xeon).", "searches for saddles and their ends with a learned potential, and not DFT (87 atoms): 16 s on one shared H100.", "rev-vdW-DF2 force constants of an adsorbate by finite differences in our DFT code, 3 runs (87 atoms): 763 to 1,587 s each on 16 vCPUs (Intel Xeon)."]}